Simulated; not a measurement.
{"formula": "CuMgP2O7", "space_group": "P-1", "property": "altermagnetism and spin splitting", "method": {"name": "r²SCAN+U (U = 3 eV on Cu)", "program": "dft", "known_error": "Its classing of a given order agreed with a second analysis for all 137 antiferromagnets in our tests, so it is as sure as the calculated order and structure."}, "notes": ["The remaining notes are on the crystal's structure and ground state.", "In our tests on ten oxides and oxychlorides of divalent Cu, the gap in r²SCAN with a U missed measured ones by 0.4 eV on average, and was from 1.0 too narrow to 0.4 too wide.", "r²SCAN+U can choose the wrong magnetic order, or give one to a crystal that really has none."], "caution": "The crystal's structure or ground state is in some doubt; see the notes after the results.", "values": {"is_altermagnet": false, "largest_spin_moment_within_a_sphere_μB": 0.76}, "structure": {"cell": {"a": 6.111, "b": 6.265, "c": 7.138, "alpha": 69.35, "beta": 76.2, "gamma": 80.93}, "sites": [["Cu", "2i", 0.1645, 0.0918, 0.2785], ["Mg", "2i", 0.4428, 0.2841, 0.6961], ["P", "2i", 0.1022, 0.6395, 0.173], ["P", "2i", 0.3389, 0.79, 0.7338], ["O", "2i", 0.1296, 0.2514, 0.8613], ["O", "2i", 0.1095, 0.3935, 0.3087], ["O", "2i", 0.1501, 0.9494, 0.6433], ["O", "2i", 0.2395, 0.7851, 0.231], ["O", "2i", 0.2487, 0.6239, 0.9548], ["O", "2i", 0.4496, 0.6299, 0.6141], ["O", "2i", 0.5075, 0.9367, 0.7506]], "relaxed_in": "r²SCAN+U (U = 3 eV on Cu)", "starting_structure": "a calculated one from the Alexandria database"}, "ground_state": {"method": "r²SCAN+U", "program": "dft", "energy_above_hull_meV_per_atom": 28, "magnetic_order": "antiferromagnetic"}, "notes_on_the_results": {"notes": ["In the calculated order, spins are opposed in all of the Cu–Cu pairs at 3.24 Å. The real crystal's pattern can be another.", "It isn't an altermagnet, since a translation takes one spin's atoms to the other's, which makes the two spins' bands the same at every k-point. None of the orders that were searched is one.", "The remaining notes are on the crystal's structure and ground state.", "The crystal lies 28 meV per atom above another structure of this formula, one from the Materials Project in space group P-1 too but with its atoms arranged differently."]}}